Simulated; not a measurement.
{"formula": "NaNdO2", "space_group": "I4_1/amd", "property": "phonon spectrum", "method": {"name": "harmonic phonons by finite displacements in r²SCAN", "program": "Our DFT code for the forces and phonopy 4.13 for the interpolation, with our own scripts for the force constants and sums", "known_error": "In our tests of r²SCAN on insulators without moments, the highest optical frequency at Γ, without any longitudinal shift, was typically 1.3% from the measured one (91 crystals) and the entropy at 298 K 1.2% (62), with nine in ten within about 6 and 4%, but one soft polar mode was 30% too low."}, "notes": ["The force constants are from frozen waves at 10 distinct wavevectors, on a superlattice that is at least 13 Å across.", "The LO–TO splitting is from Born charges and ε∞ found by perturbation theory in our DFT code with r²SCAN.", "The optical frequencies at Γ are without the shift of the longitudinal modes.", "The sums over the modes are given whether or not the crystal survives to each temperature, and leave out anharmonicity and thermal expansion.", "The sums also lack the part of the 4f electrons that are held in the core.", "An instability between the calculated wavevectors could be missed, as could a weak one to a uniform strain.", "The Debye temperature is that of a Debye spectrum with the same mean frequency, and can lie far from the usual one, which rests on the sound waves.", "The dispersion's lines are in the reciprocal axes of the conventional cell, and run from Γ up to the wave that doubles the primitive cell. A point with * is interpolated, which is least sure for the lowest branches, and can make a real mode imaginary. At ζ = 0 the longitudinal modes have their shift for that direction.", "Wavevectors q are in the reciprocal axes of the conventional cell.", "Our tests of these vibrations against measurement had no crystal with a partly filled 4f shell in the core.", "The remaining notes are on the crystal's structure and ground state.", "Nd is calculated as trivalent, with its 4f electrons held in the core, so their moment and levels are left out. Its PAW file is pslibrary's, regenerated with an added f projector that was set by agreement with VASP.", "The gap in r²SCAN is usually too narrow, but the 4f levels that are left out, above all Pr's and Tb's, can really lie inside a wide gap, and make the real one narrower still."], "caution": "The crystal's structure or ground state is in some doubt; see the notes after the results.", "values": {"has_imaginary_modes": false, "highest_frequency_cm-1": 575, "optical_frequencies_at_gamma_cm-1": [77, 89, 115, 115, 195, 209, 209, 220, 220, 264, 268, 268, 275, 275, 344, 344, 370, 375, 387, 387, 391], "highest_longitudinal_frequency_at_gamma_cm-1": 570, "frequencies_at_zone_boundary_cm-1": {"q = (1/2, 0, 1/2)": [60, 82, 89, 118, 131, 136, 169, 195, 205, 226, 232, 239, 249, 269, 290, 290, 304, 327, 349, 363, 383, 386, 528, 556], "q = (1/2, 1/2, 0)": [63, 63, 123, 123, 142, 142, 166, 166, 215, 215, 251, 251, 259, 259, 312, 312, 319, 319, 377, 377, 423, 423, 570, 570], "q = (0, 0, 1)": [67, 67, 89, 89, 98, 98, 135, 135, 185, 185, 238, 238, 268, 268, 284, 284, 320, 320, 327, 327, 395, 395, 472, 472]}, "dispersion_cm-1": {"(ζ, 0, 0)": {"ζ = 0": [0, 0, 0, 77, 89, 115, 115, 195, 209, 209, 220, 225, 264, 268, 268, 275, 316, 344, 370, 375, 387, 387, 391, 570], "ζ = 1/4*": [53, 59, 72, 73, 115, 128, 143, 186, 216, 216, 222, 236, 263, 273, 277, 282, 313, 339, 340, 364, 381, 387, 478, 575], "ζ = 1/2": [73, 75, 87, 90, 132, 148, 170, 188, 205, 226, 229, 238, 259, 288, 288, 292, 293, 327, 346, 351, 383, 393, 528, 556], "ζ = 3/4*": [71, 72, 84, 103, 117, 126, 148, 164, 192, 205, 235, 244, 267, 267, 277, 290, 307, 326, 332, 360, 386, 394, 504, 517], "ζ = 1": [67, 67, 89, 89, 98, 98, 135, 135, 185, 185, 238, 238, 268, 268, 284, 284, 320, 320, 327, 327, 395, 395, 472, 472]}, "(ζ, ζ, 0)": {"ζ = 0": [0, 0, 0, 77, 89, 115, 115, 195, 209, 209, 220, 225, 264, 268, 268, 275, 316, 344, 370, 375, 387, 387, 391, 570], "ζ = 1/8*": [33, 38, 73, 76, 95, 123, 131, 188, 211, 218, 221, 232, 264, 266, 274, 276, 320, 341, 351, 370, 374, 395, 453, 570], "ζ = 1/4": [49, 67, 77, 111, 131, 138, 151, 178, 215, 217, 232, 250, 252, 261, 276, 304, 320, 326, 354, 379, 386, 411, 513, 572], "ζ = 3/8*": [58, 66, 105, 124, 145, 148, 153, 170, 220, 231, 234, 246, 249, 262, 293, 311, 325, 333, 347, 390, 407, 424, 553, 573], "ζ = 1/2": [63, 63, 123, 123, 142, 142, 166, 166, 215, 215, 251, 251, 259, 259, 312, 312, 319, 319, 377, 377, 423, 423, 570, 570]}, "(0, 0, ζ)": {"ζ = 0": [0, 0, 0, 89, 113, 115, 115, 195, 209, 209, 220, 220, 268, 268, 275, 275, 344, 344, 370, 375, 387, 387, 391, 503], "ζ = 1/4*": [23, 23, 30, 92, 111, 113, 113, 192, 203, 203, 225, 225, 268, 268, 276, 276, 342, 342, 352, 365, 388, 388, 413, 501], "ζ = 1/2": [43, 43, 56, 99, 108, 108, 109, 181, 194, 194, 232, 232, 268, 268, 279, 279, 326, 336, 336, 353, 391, 391, 436, 495], "ζ = 3/4*": [59, 59, 75, 98, 102, 102, 116, 160, 188, 188, 237, 237, 268, 268, 282, 282, 314, 330, 330, 336, 394, 394, 456, 485], "ζ = 1": [67, 67, 89, 89, 98, 98, 135, 135, 185, 185, 238, 238, 268, 268, 284, 284, 320, 320, 327, 327, 395, 395, 472, 472]}}, "density_of_states": {"bin_width_cm-1": 40, "percent_of_modes": [1, 7, 10, 10, 6, 12, 15, 8, 10, 10, 3, 0, 1, 4, 2]}, "mean_frequency_cm-1": 257, "mean_frequency_by_element_cm-1": {"Na": 188, "Nd": 145, "O": 347}, "debye_temperature_of_the_mean_frequency_K": 492, "widest_gap_cm-1": 0, "zero_point_energy_meV_per_atom": 47.7, "vibrational_free_energy_meV_per_atom": {"50 K": 47, "100 K": 45, "200 K": 32, "298 K": 10, "600 K": -96, "1000 K": -296}, "vibrational_entropy_J_per_K_mol_atoms": {"50 K": 2.1, "100 K": 7.0, "200 K": 17.3, "298 K": 25.3, "600 K": 41.4, "1000 K": 53.9}, "isochoric_heat_capacity_J_per_K_mol_atoms": {"50 K": 4.2, "100 K": 10.8, "200 K": 18.5, "298 K": 21.5, "600 K": 24.0, "1000 K": 24.6}, "isochoric_specific_heat_at_298_K_J_per_g_K": 0.433, "mean_on_site_force_constant_N_per_m": {"Na": 56, "Nd": 224, "O": 124}, "rms_displacement_along_one_axis_at_298_K_Å": {"Na": 0.148, "Nd": 0.071, "O": 0.089}, "rms_displacement_along_one_axis_at_0_K_Å": {"Na": 0.072, "Nd": 0.032, "O": 0.059}, "rms_displacement_by_axis_at_298_K_Å": {"Na": {"c": 0.22, "perpendicular to c": 0.092}, "Nd": {"c": 0.074, "perpendicular to c": 0.07}, "O": {"c": 0.097, "perpendicular to c": 0.084}}}, "structure": {"origin_choice": 2, "cell": {"a": 4.748, "c": 10.958}, "sites": [["Na", "4a", 0, 0.75, 0.125], ["Nd", "4b", 0, 0.25, 0.375], ["O", "8e", 0, 0.25, 0.1552]], "relaxed_in": "r²SCAN", "starting_structure": "a calculated one from the Materials Project"}, "ground_state": {"method": "r²SCAN", "program": "our DFT code", "energy_above_hull_meV_per_atom": 0, "magnetic_order_without_4f_moments": "none"}, "notes_on_the_results": {"notes": ["The zone's boundary is listed only where a wave doubles the cell. The softest mode there has 58% of its kinetic energy on Nd and 33% on Na, and moves the atoms mostly along c. Na moves furthest.", "The spectrum has no gap wider than 6 cm⁻¹.", "The remaining notes are on the crystal's structure and ground state.", "Learned potentials relaxed some other structures of this formula and put them higher, and DFT didn't calculate them, so one may still be lower."]}, "run_times": {"this_property": ["Our DFT code, r²SCAN single point, 21 runs: from 10 s (8 atoms, 128 k-points) to 35 s (16 atoms, 64 k-points) on 4 vCPUs (AMD EPYC), summing to 8.9 min.", "Our DFT code, r²SCAN single point, 21 runs (32 atoms, 32 k-points): 16 to 27 s each on 16 vCPUs (AMD EPYC), summing to 7.5 min.", "Our DFT code, r²SCAN DFPT permittivity and Born charges with their ground state (8 atoms, 75 k-points, 144-point k-mesh for the field's response in a reduced basis, 384-point k-mesh for the sum of the electric susceptibility): 2.2 min on 4 vCPUs (AMD EPYC).", "phonopy, phonon spectrum and thermal properties from given force constants (8 atoms): 2 s on 4 vCPUs (Intel Xeon).", "phonopy, phonon density of states from given force constants (8 atoms): 3 s on 4 vCPUs (Intel Xeon).", "phonopy, phonon dispersion from given force constants (8 atoms): 1 s on 4 vCPUs (Intel Xeon).", "Together these used 2.7 vCPU-hours."]}}